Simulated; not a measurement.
{"formula": "In12Ga4Ir2O15", "space_group": "Pnn2", "property": "point defect", "of": {"defect": "O vacancy", "site": ["O", "4c", 0.2037, 0.5647, 0.2314]}, "method": {"name": "r²SCAN supercell at one k-point, searched from several starting structures in PBEsol, corrected for its size, and set against HSE06's band edges", "program": "VASP 6.6.1, with our DFT code for the band edges and the permittivity, and pydefect 0.10.1 for the correction", "known_error": "Seven anion vacancies' levels were 0.6 eV from measured ones on average; formation energies were 0.5 eV off for Schottky and Frenkel pairs, nearly all in halides, and a like calculation of neutral oxygen vacancies was 0.8 eV off."}, "notes": ["The remaining notes are on the crystal's structure and ground state.", "The gap of an oxide of Zn, Cd, In or tetravalent Sn in r²SCAN is often half the real one."], "caution": "Some of these results are doubtful; see the notes after them.", "structure": {"cell": {"a": 6.834, "b": 19.623, "c": 7.488}, "sites": [["In", "2a", 0, 0, 0], ["In", "2b", 0, 0.5, 0.4584], ["In", "4c", 0.0248, 0.1341, 0.2451], ["In", "4c", 0.0246, 0.3783, 0.7654], ["In", "4c", 0.0363, 0.1264, 0.7491], ["In", "4c", 0.0424, 0.3684, 0.2227], ["In", "4c", 0.2329, 0.7569, 0.9957], ["Ga", "4c", 0.224, 0.751, 0.4931], ["Ga", "4c", 0.2434, 0.5142, 1.0191], ["Ir", "4c", 0.2315, 0.8922, 0.9971], ["O", "2a", 0, 0, 0.5779], ["O", "4c", 0.0042, 0.8108, 0.5001], ["O", "4c", 0.0421, 0.3011, 0.9892], ["O", "4c", 0.1126, 0.4349, 0.9991], ["O", "4c", 0.2037, 0.5647, 0.2314], ["O", "4c", 0.2222, 0.7046, 0.2784], ["O", "4c", 0.2295, 0.7049, 0.7072], ["O", "4c", 0.2451, 0.5716, 0.8237]], "relaxed_in": "r²SCAN", "starting_structure": "a calculated one from the Materials Project"}, "values": {"host_band_gap_eV": 2.39, "stable_charges": [2, 0], "transition_levels": [{"charges": "+2/0", "above_valence_band_eV": 1.45, "below_conduction_band_eV": 0.94}], "formation_energy_with_fermi_level_at_valence_band_top_eV": {"+2": -1.97, "+1": -0.41, "0": 0.94, "-1": 3.52, "-2": 6.21}, "formation_energy_with_fermi_level_in_mid_gap_eV": 0.42, "growth_for_these_energies": {"favours_the_defect": "most", "chemical_potentials_from_elements_at_0_K_eV": {"O": -3.12}, "in_equilibrium_with": ["elemental In", "solid Ga₂O₃ from the Materials Project", "solid Ir₂In₉ (structure by analogy)"]}, "opposite_growth": {"chemical_potentials_from_elements_at_0_K_eV": {"O": -2.8}, "in_equilibrium_with": ["elemental Ir", "solid In₂O₃ from the Materials Project", "solid InGaO₃ from the Materials Project"], "adds_to_formation_energy_eV": 0.32}, "capture_of_a_carrier": {"charge_before": 0, "captures": "hole", "zero_phonon_line_eV": 1.35, "relaxation_energy_eV": 0.87, "mean_phonon_energy_meV": 32, "huang_rhys_factor": 26.7, "classical_barrier_to_nonradiative_capture_eV": 0.07, "emission_peak_if_radiative_eV": null, "emission_width_at_300_K_eV": null}}, "ground_state": {"method": "r²SCAN", "program": "our DFT code", "energy_above_hull_meV_per_atom": 0, "magnetic_order": "none"}, "notes_on_the_results": {"notes": ["By its imaginary polar vibration the perfect crystal would distort at 0 K, and these numbers are for the undistorted form.", "Charges from +2 to −2 were calculated, in a supercell of 132 atoms whose images lie 10.1 Å apart. There, at one mean-value k-point, away from Γ, VASP relaxed 15 defect structures with PBEsol, and then, with r²SCAN, the best at each charge that the defect held. A relaxation stops, often at its first step in the second functional, once it is predicted to gain under 4 meV more in the first or 8 meV in the second, and that gain is counted. One that runs out of steps may have up to 50 meV left. The size correction (after Kumagai and Oba) uses a static permittivity taken as 22 to 46 by axis. In our DFT code's perturbation theory with r²SCAN a polar vibration is imaginary, at 144i cm⁻¹, so the crystal has no static permittivity of its own, and that vibration is taken as real and very soft. Of two sites it is on the one that is lowest at a charge of +2, by 0.63 eV in PBEsol. Its other charges were started only there, and on another site its levels may differ. Of the eight sites that O has, only three were calculated.", "Aligned by the mean electrostatic potential, HSE06's valence-band top lies 0.29 eV below r²SCAN's, and its conduction-band bottom 0.27 eV above r²SCAN's, whose gap is 1.83 eV with the supercell's settings. These values leave out spin–orbit coupling, which hardly changes the ground state's gap. Unless it is said below, a deep level stays put while those edges move, so its depth changes by that edge's shift.", "The level (+2/0) takes more than one electron at once (negative U), and there the charge +1 lies 0.10 eV higher. No negative state was found to be stable in the gap (though the crossing (0/−1) lies only 0.20 eV inside the conduction band).", "At a charge of +2, its nearest Ga (at first 1.89 Å away) moves about 0.4 Å outwards, and its 2 nearest In (at first 2.14 Å away) move about 0.15 Å outwards. At a charge of 0, its nearest Ga (at first 1.89 Å away) moves about 0.05 Å outwards, and its 2 nearest In (at first 2.14 Å away) move about 0.25 Å inwards.", "At a charge of −2 it or the atoms near it can rearrange, but the best such structure that was found misses being stable by 0.50 eV where it comes nearest: its nearest Ga (at first 1.89 Å away) moves about 0.05 Å inwards, and its 2 nearest In (at first 2.14 Å away) move about 0.25 Å inwards.", "At a charge of 0 the defect can capture a hole from the valence-band top, which frees 1.35 eV. The atoms then move, by 5.1 amu^½ Å in mass-weighted distance, and give 0.87 eV to phonons, so the emission peaks at 0.48 eV. Of that relaxation, 0.13 eV is the correction for the cell's size, mostly for the ions' polarisation beyond it. The motion and its forces are only those within the cell. By the forces that set off that motion, the phonons' mean energy is 32 meV, and so the Huang–Rhys factor is 27. That makes the band 0.40 eV wide at half its height in the cold, and 0.53 eV at 300 K. The two states' parabolas cross 0.07 eV up, which is the classical barrier to capture without light. Any error in HSE06's gap passes into these energies. This capture is at the level (+1/0), 1.35 eV above the valence-band top and 1.04 eV below the conduction-band bottom. That isn't among the levels above, since the state at a charge of +1 misses being stable by 0.10 eV where it comes nearest. In that state, with one unpaired electron and 73% of the atoms' spin on two In, two Ir and three O, its nearest Ga (at first 1.89 Å away) moves about 0.35 Å outwards, and its 2 nearest In (at first 2.14 Å away) move about 0.1 Å inwards. Stiff modes rule the phonons' mean energy, so the Huang–Rhys factor is a lower bound. By these energies so much of what the capture frees goes to phonons that it would hardly give light, so its peak and width are only for information. In our tests in GaN, this method's emission peaks were 0.15 to 0.9 eV too low.", "O₂ is taken as no richer than at 1000 K and 1 bar, and all else is at 0 K. With the Fermi level less than 0.98 eV above the valence-band top its energy is below zero, so it would form until it had pushed the Fermi level back."]}, "run_times": {"this_property": ["Our DFT code, r²SCAN single point (66 atoms, 12 k-points): 16 s on 16 vCPUs (AMD EPYC).", "Our DFT code, HSE06 single point with band energies (66 atoms, 9 k-points, bands at 2 k-points): 9.2 min on 32 vCPUs (AMD EPYC).", "Our DFT code, r²SCAN single point with band energies (66 atoms, 18 k-points, bands at 4 k-points): 41 s on 16 vCPUs (Intel Xeon).", "Our DFT code, r²SCAN DFPT Γ-point phonons, permittivity and Born charges with their ground state (66 atoms, 18 k-points, further k-points of its own for the field's response): 26 min on 16 vCPUs (AMD EPYC).", "pydefect, finite-size charge corrections, 18 runs: 2 to 3 s each on 4 vCPUs (AMD EPYC), summing to 51 s.", "Its runs, timed or not, include those on the perfect crystal, and any on an element, but not those behind its hull of competing phases."]}}